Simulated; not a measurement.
{"formula": "Y2CoGe4", "space_group": "Amm2", "property": "plasma frequency and Fermi velocity", "method": {"name": "r²SCAN", "program": "The DFT code and BoltzTraP2 26.3.1", "known_error": "In our tests on 28 metals, its plasma frequencies missed the measured ones by 13% in the median and were mostly too high, most of all in the magnets Fe and FeSn, at 1.7 and 2.6 times the measured."}, "notes": ["BoltzTraP2 interpolated the bands from 258 irreducible k-points. The sums over the Fermi surface are at 300 K, without spin–orbit coupling. The plasma frequency is Drude's, unscreened. All electrons are taken to have one mean free path λ, which isn't calculated. Correlations that make electrons heavier are left out.", "The remaining notes are on the crystal's structure and ground state.", "r²SCAN puts the magnetic metals Cr, Fe and Co too low in energy beside many of their compounds, so one that has been made can seem unstable, most of all where that element is among its competing phases."], "values": {"plasma_frequency_eV": 3.69, "rms_fermi_velocity_1e5_m_per_s": 4.77, "resistivity_times_mean_free_path_1e-16_ohm_m2": 17.9, "lowest_plasma_frequency_eV": 2.37, "highest_plasma_frequency_eV": 4.48, "resistivity_times_mean_free_path_along_best_axis_1e-16_ohm_m2": 12.4, "resistivity_times_mean_free_path_along_worst_axis_1e-16_ohm_m2": 43.6}, "structure": {"cell": {"a": 4.054, "b": 4.124, "c": 16.045}, "sites": [["Y", "2a", 0, 0, 0], ["Y", "2b", 0.5, 0, 0.2126], ["Co", "2a", 0, 0, 0.7965], ["Ge", "2a", 0, 0, 0.3637], ["Ge", "2a", 0, 0, 0.6544], ["Ge", "2b", 0.5, 0, 0.5546], ["Ge", "2b", 0.5, 0, 0.8628]], "relaxed_in": "r²SCAN", "starting_structure": "a calculated one, made by putting other elements into a structure from the Materials Project or the Crystallography Open Database and relaxing it with the learned potential PET-OMat"}, "ground_state": {"method": "r²SCAN", "program": "dft", "energy_above_hull_meV_per_atom": 12, "magnetic_order": "none"}, "notes_on_the_results": {"notes": ["The plasma frequency is 4.48 eV along a, 3.89 along b and 2.37 along c, with a root mean square of 3.69. On their own k-mesh, these sums have 0.44 states per eV and atom at the Fermi level.", "The resistivity times λ is 12.4 × 10⁻¹⁶ Ω m² along a, 15.5 along b and 43.6 along c, with a harmonic mean of 17.9."]}, "run_times": {"this_property": ["r²SCAN single point with band energies (7 atoms, 320 k-points, bands at 102 k-points): 23 s on 4 vCPUs (AMD EPYC).", "r²SCAN single point with band energies, 2 runs (7 atoms, 320 k-points): 15 s (bands at 258 k-points) and 16 s (bands at 320 k-points) on 16 vCPUs (AMD EPYC).", "BoltzTraP2, band interpolation and Boltzmann transport, 2 runs (7 atoms, 4 bands): 3 s (102 irreducible k-points) and 4 s (258 irreducible k-points) on 4 vCPUs (Intel Xeon).", "Together these used 10 vCPU-minutes."]}}